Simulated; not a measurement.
{"formula": "Cu2CdSnS4", "space_group": "Pmn2_1", "property": "point defect", "of": {"defect": "Co on Sn's site"}, "method": {"name": "r²SCAN supercell at one k-point, searched from several starting structures in PBEsol, corrected for its size, and set against HSE06's band edges", "program": "VASP 6.6.1, with our DFT code for the band edges and the permittivity, and pydefect 0.10.1 for the correction", "known_error": "Twenty-nine levels of Ti to Cu, nearly all in tetrahedral semiconductors, were 0.2 eV from measured ones on average, but both in gaps of over 3.5 eV were 0.8 too high; formation energies were 0.5 eV off for Schottky and Frenkel pairs, nearly all in halides, and a like calculation of neutral oxygen vacancies was 0.8 eV off."}, "notes": ["Charges from +1 to −3 were calculated, in a supercell of 64 atoms whose images lie 12.2 Å apart. There, at one mean-value k-point, away from Γ, VASP relaxed 25 defect structures with PBEsol, and then, with r²SCAN, the best at each charge that the defect held. A relaxation stops, often at its first step in the second functional, once it is predicted to gain under 4 meV more in the first or 8 meV in the second, and that gain is counted. One that runs out of steps may have up to 50 meV left. The size correction (after Kumagai and Oba) uses a static permittivity of 10.8 to 11.8 by axis, from our DFT code's perturbation theory with r²SCAN. That functional gives this crystal a direct gap of only 0.33 eV, so the permittivity is a rough one, from a coarse k-mesh that avoids the points of high symmetry.", "Where Co has a partly filled d or f shell, its levels are less sure, since r²SCAN misplaces such a shell.", "The remaining notes are on the crystal's structure and ground state.", "r²SCAN puts Cu's and Ag's filled d levels too high, so such a compound's gap is typically 0.6 to 1.1 eV too narrow, and can close."], "caution": "Some of these results are doubtful; see the notes after them.", "structure": {"cell": {"a": 7.853, "b": 6.719, "c": 6.43}, "sites": [["Cu", "4b", 0.2504, 0.1677, 0], ["Cd", "2a", 0, 0.3335, 0.5015], ["Sn", "2a", 0, 0.6737, 0.9994], ["S", "2a", 0, 0.3235, 0.8981], ["S", "2a", 0, 0.6951, 0.3787], ["S", "4b", 0.257, 0.1477, 0.3573]], "relaxed_in": "r²SCAN", "starting_structure": "a guess, made by putting other elements into a known structure and scaling its cell"}, "values": {"host_band_gap_eV": 1.13, "stable_charges": null, "transition_levels": [{"charges": "0/-1", "above_valence_band_eV": null, "below_conduction_band_eV": null}], "formation_energy_with_fermi_level_at_valence_band_top_eV": {"0": null, "-1": 1.59, "-2": 2.75}, "formation_energy_with_fermi_level_in_mid_gap_eV": 1.02, "growth_for_these_energies": {"favours_the_defect": "most", "chemical_potentials_from_elements_at_0_K_eV": {"Co": -0.24, "Sn": -0.14}, "in_equilibrium_with": ["the phases into which the crystal would decompose, in its place", "solid SnS from the Materials Project", "solid Cu₃SnS₄ from Alexandria", "solid Cu₂CoSnS₄ from the Materials Project"]}, "unpaired_electrons": {"0": 3, "-1": 4}}, "ground_state": {"method": "r²SCAN", "program": "our DFT code", "energy_above_hull_meV_per_atom": 9, "magnetic_order": "none"}, "notes_on_the_results": {"notes": ["Aligned by the mean electrostatic potential, HSE06's valence-band top lies 0.66 eV below r²SCAN's, and its conduction-band bottom 0.13 eV above r²SCAN's, whose gap is 0.34 eV with the supercell's settings. These values leave out spin–orbit coupling, which narrows the ground state's gap by 0.02 eV. Unless it is said below, a deep level stays put while those edges move, so its depth changes by that edge's shift.", "At a charge of −1, with four unpaired electrons and 68% of the atoms' spin on one Co, it has 4 S at 2.27 Å, where Sn had 4 S at 2.44 Å. At a charge of +1, it has 4 S at 2.16 Å, where Sn had 4 S at 2.44 Å.", "These energies put the crystal 9 meV per atom above its competing phases of other formulas, which is within the functional's error, so it is taken as level with them, which narrows the chemical potentials' range or fixes them.", "The charge 0 misses being stable by 0.28 eV. But its hole is taken to move with the valence-band top from r²SCAN to HSE06, which adds 0.66 eV, while those at +1 aren't, in much the same structure. So it may be stable, and its energy and levels aren't settled. Whether a charge more positive than 0 is stable isn't known, since that turns on an energy that this method can't give.", "These numbers aren't settled, and are only for information. The charges that came out stable are +1 and −1. With the Fermi level at the valence-band top, the formation energy came out at 0.74 eV at a charge of +1 and 1.45 eV at 0. Counted from the valence-band top, the runs put the level (+1/−1) at 0.42 eV.", "Its structure at a charge of 0 isn't described here, and may differ by bonds that are broken or made. Only the nearest neighbours are listed, so longer bonds may be left out.", "Another form of this crystal is 3 meV per atom lower, so this one may be unstable to a distortion that this supercell can't hold."]}, "run_times": {"this_property": ["Our DFT code, r²SCAN single point (16 atoms, 36 k-points): 21 s on 4 vCPUs (Intel Xeon).", "Our DFT code, HSE06 single point with band energies (16 atoms, 54 k-points, bands at 1 k-point): 5.2 min on 16 vCPUs (Intel Xeon).", "Our DFT code, r²SCAN single point with band energies (16 atoms, 64 k-points, bands at 4 k-points): 25 s on 4 vCPUs (Intel Xeon).", "Our DFT code, r²SCAN DFPT permittivity and Born charges with their ground state (16 atoms, 36 k-points): 6.5 min on 16 vCPUs (Intel Xeon).", "Our DFT code, r²SCAN DFPT Γ-point phonons with their ground state (16 atoms, 36 k-points): 57 min on 16 vCPUs (Intel Xeon).", "pydefect, finite-size charge corrections, 25 runs: 2 s each on 4 vCPUs, summing to 50 s.", "Its runs, timed or not, include those on the perfect crystal, and any on an element, but not those behind its hull of competing phases."]}}